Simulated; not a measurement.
{"formula": "BaSnS2", "space_group": "P2_1/c", "property": "relaxed structure and ground state", "method": {"name": "vdW-DF2", "program": "VASP 6.6.1", "in_general": "The crystal is relaxed with density functional theory in VASP, a plane-wave PAW code, using vdW-DF2, a nonlocal van der Waals functional, with spin. DFT starts from a learned potential's guess (PET-MAD or PET-OMat) where that lies near the starting structure, and from the starting structure too where the guess goes far. A few collinear magnetic orders are tried wherever a moment survives, and the relaxation keeps the starting symmetry unless such an order lowers it. All this is at 0 K, for perfectly ordered crystals, without zero-point energy, spin–orbit coupling or a Hubbard U. VASP gives the energies, forces and stresses, and our own optimiser moves the atoms and the cell, with the stress corrected for the finite cutoff."}, "structure": {"cell": {"a": 6.355, "b": 12.878, "c": 6.454, "beta": 92.56}, "sites": [["Ba", "4e", 0.0185, 0.1255, 0.2571], ["Sn", "4e", 0.5036, 0.6346, 0.7394], ["S", "4e", 0.0725, 0.1233, 0.7582], ["S", "4e", 0.4796, 0.658, 0.1574]], "relaxed_in": "vdW-DF2", "starting_structure": "a measured one from the Crystallography Open Database", "before_relaxation": {"space_group": "P2_1/c", "cell": {"a": 6.085, "b": 12.14, "c": 6.236, "beta": 97.06}, "sites": [["Ba", "4e", 0.0567, 0.1204, 0.2589], ["Sn", "4e", 0.4588, 0.6307, 0.6982], ["S", "4e", 0.1249, 0.1239, 0.7668], ["S", "4e", 0.4301, 0.6619, 0.1084]]}}, "values": {"volume_Å3_per_atom": 32.98, "density_g_per_cm3": 4.03, "formation_energy_eV_per_atom": -1.509, "band_gap_eV": 1.58, "least_direct_gap_eV": 1.58, "magnetic_order": "none"}, "measured": ["Measured at an unlisted temperature: a = 6.085 Å, b = 12.140 Å, c = 6.236 Å and β = 97.06° (Iglesias and Steinfink, Acta Crystallographica B 29, 1480, 1973; COD 2106986). The relaxed volume is 15.4% larger. In the measured cell, the relaxed fractional coordinates put the farthest atom 0.41 Å from its measured place."], "notes_on_the_results": {"notes": ["Relaxed BaSnS₂: space group P2_1/c, 16 atoms in the primitive cell, 32.98 Å³ per atom, 4.03 g/cm³", "Neighbours: Ba has 6 S (2 at 3.24, 2 at 3.25 and 2 at 3.26 Å) [BaS₆ octahedron, angles 77 to 108°]. Sn has 3 S (1 at 2.70 and 2 at 2.73 Å) [SnS₃ trigonal pyramid]. S1 has 1 Sn at 2.70 Å and 4 Ba (1 at 3.24, 2 at 3.25 and 1 at 3.26 Å). S2 has 2 Sn at 2.73 Å (107° apart) and 2 Ba at 3.24 and 3.26 Å.", "DFT ends in this structure from a learned potential's guess, which lay near the starting structure.", "Formation energy: −1.509 eV per atom, from bcc Ba (space group Im-3m), grey Sn (space group Fd-3m) and orthorhombic S₈ (space group Fddd).", "Magnetism: no moments survive from a start with parallel spins.", "Band gap (vdW-DF2): 1.58 eV, direct, at a point near k = (0.48, 0, −0.4). Here k is in the reciprocal axes of the conventional cell."]}, "run_times": {"this_calculation": ["VASP, vdW-DF2 single point, 2 runs (16 atoms): 63 s (12 k-points, spin-polarised, light settings) and 2.5 min (48 k-points) on 32 vCPUs (AMD EPYC).", "The learned potential PET-OMat, finite-difference Hessian to precondition DFT's relaxation, 2 runs (16 atoms): 9 to 10 s each on 4 vCPUs (AMD EPYC).", "VASP, vdW-DF2 relaxation, 2 runs (16 atoms): 5.0 min (48 k-points, 4 steps) and 5.0 min (12 k-points, 6 steps) on 32 vCPUs.", "VASP, vdW-DF2 single point with band energies (16 atoms, 18 k-points, bands at 169 k-points): 15 min on 32 vCPUs (AMD EPYC).", "Together these used 15 vCPU-hours."]}}